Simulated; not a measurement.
{"formula": "FrPdIO6", "space_group": "P312", "property": "electric field gradients and quadrupole couplings", "method": {"name": "r²SCAN", "program": "dft", "known_error": "In our tests on 74 crystals, 83 quadrupole couplings of various elements lay typically 10% from the measured ones, and within 25% four times in five, though small ones can be far off."}, "notes": ["The gradients are for atoms at rest. Vzz is the tensor's principal value of largest size. A coupling is the size of eQVzz/h, for the isotope's tabulated quadrupole moment Q (Stone, IAEA, INDC(NDS)-0833, 2021).", "Spin–orbit coupling is left out, which can move the gradients at and beside I. In our tests it moved some heavy elements' by next to nothing, and Bi's in Bi₂Se₃ by over half.", "We haven't compared a gradient at Fr with measurement, so the known error doesn't cover it.", "The remaining notes are on the crystal's structure and ground state.", "Nearly all the compounds of Fr from which the hull is built are copies of like elements' compounds, so a missing competing phase is likelier than usual.", "In our tests on compounds of Rh, Ir, Pd, Pt or Au with oxygen or a halogen, the gap in r²SCAN was typically 30 to 50% narrower than HSE06's, which may itself be too wide."], "values": {"sites": {"Fr": {"Vzz_1e21_V_per_m2": -41.8, "asymmetry": 0.0}, "Pd": {"Vzz_1e21_V_per_m2": null}, "I": {"Vzz_1e21_V_per_m2": 5.61, "asymmetry": 0.0, "Vzz_axis": "along c", "isotope": "127I", "quadrupole_coupling_size_MHz": 93.3, "highest_NQR_line_MHz": 28.0}, "O": {"Vzz_1e21_V_per_m2": -14.7, "asymmetry": 0.68, "isotope": "17O", "quadrupole_coupling_size_MHz": 9.07, "highest_NQR_line_MHz": 2.53}}}, "structure": {"cell": {"a": 5.161, "c": 7.033}, "sites": [["Fr", "1a", 0, 0, 0], ["Pd", "1d", "1/3", "2/3", 0.5], ["I", "1f", "2/3", "1/3", 0.5], ["O", "6l", 0.3793, 0.0153, 0.6529]], "relaxed_in": "r²SCAN", "starting_structure": "a guess, made by putting other elements into another crystal's structure, with its cell estimated from like compounds, by learned potentials and a fit to DFT's volumes"}, "ground_state": {"method": "r²SCAN", "program": "dft", "energy_above_hull_meV_per_atom": 0, "magnetic_order": "none"}, "notes_on_the_results": {"notes": ["In 10²¹ V/m², Vzz comes out as +1.62 (asymmetry 0.00) at Pd. That isn't given as a value, since it's what is left of large parts that cancel, on which our codes have disagreed.", "By Löwdin's projections, I's p orbital along the axis of Vzz holds 0.82 electrons, and the two across it 0.84 each on average. These counts move charge from anions to cations, so they compare only between sites with like neighbours, and to about 0.03 electron. In our tests an imbalance of under 0.2 electron followed the gradient poorly."]}, "run_times": {"this_property": ["r²SCAN single point with electric field gradients (9 atoms, 294 k-points): 37 s on 4 vCPUs (Intel Xeon).", "r²SCAN single point (9 atoms, 294 k-points): 17 s on 4 vCPUs (AMD EPYC).", "Together these used 3.6 vCPU-minutes."]}}